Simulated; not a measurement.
{"material": "V₂H on GaN(10-10)", "family": "contacts to nitride semiconductors", "design": {"semiconductor": "GaN", "face": "(10-10)", "contact": "V2H"}, "name": "V₂H on GaN(10-10)", "semiconductor": "GaN", "semiconductor_face": "(10-10)", "contact": "V2H", "contact_structure": "relaxed from COD 2300580", "contact_space_group": "C2/m", "spin": "none, so any magnetic order is left out", "terminating_element": null, "segregated_element": null, "method": "Periodic cells of alternating semiconductor and contact, each with two interfaces and its own orientation of the contact, which takes the strain. The learned potential PET-MAD chose each cell's endings and arrangement. Our DFT code then relaxed all but the semiconductor's middle in r²SCAN (PAW, 480 eV). A barrier joins r²SCAN's Fermi level to the bulk's HSE06 band edges through the electrostatic potential in that middle, with spin–orbit coupling in the valence edge. It and the interface energy are means of the cell's two interfaces. The interface energy is against the bulk semiconductor and the strained contact, whose strain energy is the learned potential's, at the chemical potentials given, which are in the middle of any range that is left free, and against the pure element for any added atoms. That with no reservoir has each cell at the potentials that favour it least, of those that the two crystals allow. A relaxation has settled once its forces are under 0.12 eV/Å and the next step promises under 0.03 eV, or once they are under 0.35 eV/Å and two steps have gained under 0.03 eV.", "check_against_measurements": {"summary": "This method failed its comparison with measurements on such contacts. Against published electron barriers of 13 contacts on GaN and AlN, it was 1.16 eV off (root mean square), though studies of n-type and p-type layers differ by more than that among themselves. Within one study, the difference between two contacts was 1.00 eV off, which is worse than the 0.42 eV of predicting none. AlGaN₂, BN, most compounds and interface energies are unchecked. That comparison came before the search was made to favour stoichiometric faces, and a rerun of most of its cases was still worse than predicting none. The calculated gaps of GaN and AlN are 3.15 and 5.61 eV, against a measured 3.43 (Liu et al., MRS Proceedings) and 6.02 (Physical Review B 82, 075208, 2010). So these values are this method's, and aren't known to be a real contact's.", "properties": {}}, "notes": ["every interface is clean and at 0 K; the search lets the outer 3 to 4 Å of each crystal mix, which for a reactive metal can take up most or all of the contact, as that may be only 11 Å thick", "the search is short and can miss the lowest arrangement, and the barriers have no image lowering or band bending", "the k-mesh is shifted to leave out the zone's centre, so states at a band's very edge aren't sampled; a negative barrier means that the Fermi level lies in the band, and its size is rough", "VASP supplied the band edges' small steps from the k-mesh to the true extrema, and the spin–orbit shift", "in choosing the cells, any more or less N than a stoichiometric face has was priced at whichever end of the semiconductor's range of chemical potentials favours it least"], "caution": "Some of these results are doubtful; see the notes after them.", "electron_barrier_eV": 0.79, "hole_barrier_eV": 2.36, "hse06_band_gap_eV": 3.15, "interface_energy_J_per_m2": 0.88, "interface_energy_with_no_reservoir_J_per_m2": 1.16, "values_are": "means over the cells", "cells_without_a_result": 0, "barrier_standard_error_eV": 0.14, "barrier_standard_error_is": "from the 0.27 eV by which such a contact's cells usually scatter", "chemical_potentials_against_the_elements_eV": {"Ga": -0.65, "N": -0.65, "V": -0.13, "H": -0.27}, "cells": [{"contact_face": "(110)", "contact_strains_percent": [5.9, 0.4], "area_angstrom2": 49.7, "formula": "H23Ga45N48V44", "electron_barrier_eV": 0.73, "hole_barrier_eV": 2.42, "interface_energy_J_per_m2": 0.67, "rough_electron_barriers_at_the_semiconductors_upper_and_lower_faces_from_the_field_in_its_middle_eV": [0.8, 0.66], "k_mesh": [6, 4, 1], "largest_force_eV_per_angstrom": 0.108, "relaxation_settled": true, "thickest_mixed_layer_angstrom": 1.6, "contact_atoms": 67, "contact_atoms_over_3.6_angstrom_from_the_semiconductors": 30, "structure_from_the_learned_potential": {"lattice_angstrom": [[0.0, 5.194, 0.0], [-9.565, 0.0, 0.0], [-2.807, -1.616, 34.502]], "species": ["H", "H", "H", "V", "H", "V", "V", "V", "H", "V", "V", "V", "H", "V", "H", "N", "V", "V", "H", "V", "V", "N", "N", "Ga", "H", "N", "N", "Ga", "Ga", "Ga", "N", "N", "Ga", "N", "Ga", "N", "Ga", "Ga", "N", "Ga", "N", "Ga", "N", "Ga", "N", "Ga", "N", "Ga", "N", "Ga", "N", "Ga", "N", "Ga", "N", "Ga", "N", "Ga", "N", "Ga", "N", "Ga", "N", "Ga", "N", "Ga", "N", "Ga", "N", "Ga", "N", "Ga", "N", "Ga", "N", "Ga", "N", "Ga", "N", "Ga", "N", "Ga", "N", "Ga", "N", "Ga", "Ga", "Ga", "N", "N", "N", "N", "Ga", "N", "Ga", "N", "Ga", "Ga", "Ga", "N", "Ga", "N", "N", "N", "N", "Ga", "Ga", "Ga", "N", "Ga", "Ga", "N", "N", "N", "V", "H", "V", "V", "V", "H", "V", "V", "V", "V", "H", "H", "H", "H", "V", "V", "V", "V", "V", "V", "V", "V", "H", "H", "H", "H", "V", "V", "V", "V", "V", "V", "V", "V", "H", "H", "H", "H", "V", "V", "V", "V", "V", "V", "V", "V"], "cartesian_positions_angstrom": [[-4.657, 2.836, -13.179], [-7.48, 4.733, -12.98], [-2.754, 2.056, -12.662], [-8.306, 0.975, -12.277], [-0.503, 0.631, -12.194], [-5.838, 4.858, -12.224], [-1.087, 2.352, -12.138], [-3.403, 3.666, -12.129], [-6.38, 3.143, -11.915], [-7.975, 3.3, -11.152], [-3.245, 0.936, -11.143], [-5.513, 1.915, -10.954], [-0.15, 3.234, -10.786], [-0.988, 4.806, -10.775], [-1.699, 1.672, -10.395], [-2.953, 4.435, -10.326], [-4.997, 4.587, -10.026], [-7.844, 0.414, -10.014], [-4.708, 2.827, -9.61], [-2.803, 2.819, -9.419], [-0.16, 2.378, -9.215], [-6.158, 0.691, -9.197], [-9.557, 0.521, -9.186], [-6.911, 2.799, -9.023], [-3.244, 1.002, -8.727], [-3.173, 3.306, -7.474], [0.001, 3.165, -7.441], [-3.179, 0.068, -7.349], [-0.009, 5.134, -7.35], [-6.339, 0.056, -7.297], [-6.413, 3.29, -7.258], [-7.981, 0.625, -6.445], [-4.746, 2.635, -6.482], [-1.573, 0.629, -6.435], [-1.622, 2.591, -6.472], [-4.762, 0.681, -6.406], [-8.005, 2.575, -6.38], [-4.777, 0.003, -4.573], [-4.777, 3.243, -4.626], [-1.595, -0.007, -4.582], [-1.594, 3.228, -4.638], [-7.971, -0.002, -4.576], [-7.984, 3.24, -4.589], [-6.377, 2.599, -3.682], [-6.377, 0.642, -3.682], [-3.188, 2.599, -3.682], [-3.188, 0.642, -3.682], [0.0, 2.599, -3.682], [0.0, 0.642, -3.682], [-3.188, 0.002, -1.841], [-3.188, 3.239, -1.841], [0.0, 0.002, -1.841], [0.0, 3.239, -1.841], [-6.377, 0.002, -1.841], [-6.377, 3.239, -1.841], [-4.783, 2.599, -0.92], [-4.783, 0.642, -0.92], [-1.594, 2.599, -0.92], [-1.594, 0.642, -0.92], [-7.971, 2.599, -0.92], [-7.971, 0.642, -0.92], [-1.594, 0.002, 0.92], [-1.594, 3.239, 0.92], [-7.971, 0.002, 0.92], [-7.971, 3.239, 0.92], [-4.783, 0.002, 0.92], [-4.783, 3.239, 0.92], [-3.188, 2.599, 1.841], [-3.188, 0.642, 1.841], [0.0, 2.599, 1.841], [0.0, 0.642, 1.841], [-6.377, 2.599, 1.841], [-6.377, 0.642, 1.841], [0.0, 0.002, 3.682], [0.0, 3.239, 3.682], [-6.377, 0.002, 3.682], [-6.377, 3.239, 3.682], [-3.188, 0.002, 3.682], [-3.188, 3.239, 3.682], [-1.596, 2.599, 4.587], [-1.6, 0.645, 4.597], [-7.966, 2.599, 4.592], [-7.964, 0.644, 4.6], [-4.784, 2.6, 4.59], [-4.784, 0.644, 4.607], [-7.946, 5.191, 6.418], [-1.615, 5.196, 6.417], [-4.784, 5.197, 6.431], [-4.792, 3.243, 6.445], [-1.602, 3.239, 6.446], [-7.954, 3.235, 6.458], [-9.56, 0.64, 7.285], [-9.563, 2.588, 7.323], [-3.205, 0.647, 7.374], [-3.204, 2.602, 7.34], [-6.363, 0.634, 7.394], [-6.363, 2.593, 7.375], [0.003, 5.164, 9.064], [-3.219, 5.212, 9.209], [-3.223, 3.266, 9.192], [-6.347, 5.187, 9.219], [-9.561, 3.222, 9.205], [-6.355, 3.229, 9.259], [-1.562, 0.666, 9.938], [-7.996, 0.598, 10.023], [-1.633, 2.612, 10.032], [-7.961, 2.546, 10.105], [-4.76, 2.671, 10.22], [-4.778, 0.696, 10.25], [-8.238, 5.06, 11.777], [-1.329, 0.462, 11.809], [-4.536, 3.579, 11.937], [-8.033, 3.101, 12.007], [-1.8, 2.66, 12.013], [-4.892, 0.159, 12.113], [-5.799, 1.753, 12.474], [-0.172, 3.005, 12.91], [-2.846, 3.978, 12.9], [-7.359, 1.704, 13.202], [-4.173, 1.074, 13.522], [-4.935, 2.729, 13.706], [-2.455, 1.468, 13.823], [-7.242, 4.106, 13.872], [-0.098, 0.18, 13.968], [-0.804, 1.836, 14.378], [-7.964, 0.46, 14.554], [-5.631, 4.214, 14.577], [-3.59, 3.651, 14.602], [-4.284, 0.142, 15.131], [-1.874, 4.041, 15.206], [-9.051, 2.744, 15.251], [-6.657, 1.448, 15.373], [-3.89, 2.494, 16.25], [-6.25, 3.794, 16.284], [-8.687, 5.089, 16.326], [-1.548, 1.228, 16.268], [-4.967, 4.793, 17.01], [-7.388, 0.892, 17.124], [-0.236, 2.193, 17.084], [-2.626, 3.486, 17.073], [-5.646, 1.204, 17.569], [-8.092, 2.512, 17.588], [-0.928, 3.821, 17.56], [-3.308, 5.114, 17.542], [-2.975, 2.304, 18.652], [-5.319, 3.598, 18.658], [-7.728, 4.878, 18.633], [-0.585, 1.009, 18.639], [-4.091, 4.567, 19.543], [-6.41, 0.665, 19.416], [-8.839, 1.965, 19.461], [-1.675, 3.292, 19.425], [-4.731, 1.02, 19.962], [-7.113, 2.298, 19.89], [-9.54, 3.612, 19.891], [-2.378, 4.917, 19.892], [-2.105, 2.085, 21.029], [-4.399, 3.403, 21.058], [-6.842, 4.671, 20.999], [-9.21, 0.746, 20.981]]}, "structure_relaxed_in_r2scan": {"lattice_angstrom": [[0.0, 5.194, 0.0], [-9.565, 0.0, 0.0], [-2.569, -1.638, 34.436]], "species": ["H", "H", "H", "V", "H", "V", "V", "V", "H", "V", "V", "V", "H", "V", "H", "N", "V", "V", "H", "V", "V", "N", "N", "Ga", "H", "N", "N", "Ga", "Ga", "Ga", "N", "N", "Ga", "N", "Ga", "N", "Ga", "Ga", "N", "Ga", "N", "Ga", "N", "Ga", "N", "Ga", "N", "Ga", "N", "Ga", "N", "Ga", "N", "Ga", "N", "Ga", "N", "Ga", "N", "Ga", "N", "Ga", "N", "Ga", "N", "Ga", "N", "Ga", "N", "Ga", "N", "Ga", "N", "Ga", "N", "Ga", "N", "Ga", "N", "Ga", "N", "Ga", "N", "Ga", "N", "Ga", "Ga", "Ga", "N", "N", "N", "N", "Ga", "N", "Ga", "N", "Ga", "Ga", "Ga", "N", "Ga", "N", "N", "N", "N", "Ga", "Ga", "Ga", "N", "Ga", "Ga", "N", "N", "N", "V", "H", "V", "V", "V", "H", "V", "V", "V", "V", "H", "H", "H", "H", "V", "V", "V", "V", "V", "V", "V", "V", "H", "H", "H", "H", "V", "V", "V", "V", "V", "V", "V", "V", "H", "H", "H", "H", "V", "V", "V", "V", "V", "V", "V", "V"], "cartesian_positions_angstrom": [[-4.766, 2.822, -13.149], [-7.556, 4.681, -12.935], [-2.765, 2.018, -12.76], [-8.357, 0.98, -12.229], [-0.551, 0.597, -12.269], [-5.909, 4.877, -12.241], [-1.132, 2.337, -12.154], [-3.466, 3.644, -12.164], [-6.412, 3.137, -11.9], [-8.026, 3.339, -11.148], [-3.286, 0.941, -11.206], [-5.53, 1.916, -10.96], [-0.206, 3.278, -10.868], [-1.031, 4.855, -10.781], [-1.723, 1.653, -10.459], [-2.997, 4.464, -10.337], [-5.008, 4.564, -10.064], [-7.844, 0.406, -9.981], [-4.754, 2.809, -9.545], [-2.838, 2.854, -9.457], [-0.184, 2.391, -9.325], [-6.144, 0.652, -9.189], [-9.556, 0.538, -9.168], [-6.938, 2.865, -9.052], [-3.186, 1.0, -8.701], [-3.173, 3.3, -7.445], [-0.009, 3.162, -7.445], [-3.164, 0.059, -7.356], [-0.01, 5.118, -7.342], [-6.331, 0.055, -7.295], [-6.417, 3.286, -7.263], [-7.975, 0.632, -6.438], [-4.75, 2.635, -6.489], [-1.565, 0.634, -6.417], [-1.614, 2.591, -6.488], [-4.754, 0.684, -6.403], [-8.017, 2.581, -6.399], [-4.775, 0.005, -4.587], [-4.779, 3.246, -4.613], [-1.595, -0.009, -4.591], [-1.593, 3.228, -4.62], [-7.971, -0.0, -4.588], [-7.984, 3.241, -4.583], [-6.377, 2.599, -3.682], [-6.377, 0.642, -3.682], [-3.188, 2.599, -3.682], [-3.188, 0.642, -3.682], [0.0, 2.599, -3.682], [0.0, 0.642, -3.682], [-3.188, 0.002, -1.841], [-3.188, 3.239, -1.841], [0.0, 0.002, -1.841], [0.0, 3.239, -1.841], [-6.377, 0.002, -1.841], [-6.377, 3.239, -1.841], [-4.783, 2.599, -0.92], [-4.783, 0.642, -0.92], [-1.594, 2.599, -0.92], [-1.594, 0.642, -0.92], [-7.971, 2.599, -0.92], [-7.971, 0.642, -0.92], [-1.594, 0.002, 0.92], [-1.594, 3.239, 0.92], [-7.971, 0.002, 0.92], [-7.971, 3.239, 0.92], [-4.783, 0.002, 0.92], [-4.783, 3.239, 0.92], [-3.188, 2.599, 1.841], [-3.188, 0.642, 1.841], [0.0, 2.599, 1.841], [0.0, 0.642, 1.841], [-6.377, 2.599, 1.841], [-6.377, 0.642, 1.841], [0.0, 0.002, 3.682], [0.0, 3.239, 3.682], [-6.377, 0.002, 3.682], [-6.377, 3.239, 3.682], [-3.188, 0.002, 3.682], [-3.188, 3.239, 3.682], [-1.596, 2.598, 4.595], [-1.599, 0.644, 4.589], [-7.966, 2.598, 4.602], [-7.965, 0.643, 4.592], [-4.784, 2.597, 4.599], [-4.784, 0.641, 4.6], [-7.942, 5.192, 6.426], [-1.625, 5.196, 6.425], [-4.779, 5.2, 6.443], [-4.786, 3.243, 6.436], [-1.598, 3.239, 6.437], [-7.954, 3.235, 6.451], [-9.565, 0.638, 7.269], [-9.563, 2.585, 7.329], [-3.202, 0.647, 7.376], [-3.2, 2.6, 7.354], [-6.363, 0.644, 7.372], [-6.355, 2.6, 7.386], [-0.008, 5.166, 9.066], [-3.257, 5.221, 9.258], [-3.208, 3.273, 9.176], [-6.322, 5.207, 9.235], [-9.555, 3.22, 9.189], [-6.344, 3.248, 9.242], [-1.57, 0.65, 9.946], [-7.998, 0.61, 9.98], [-1.631, 2.598, 10.024], [-7.942, 2.551, 10.08], [-4.746, 2.646, 10.221], [-4.806, 0.699, 10.262], [-8.27, 5.087, 11.747], [-1.306, 0.476, 11.838], [-4.443, 3.604, 11.89], [-7.981, 3.118, 11.973], [-1.753, 2.673, 11.999], [-5.037, 0.143, 12.329], [-5.799, 1.81, 12.354], [-0.11, 3.011, 12.892], [-2.84, 3.95, 12.89], [-7.343, 1.71, 13.156], [-4.076, 1.117, 13.439], [-4.888, 2.728, 13.627], [-2.38, 1.521, 13.854], [-7.15, 4.127, 13.776], [-0.02, 0.207, 13.948], [-0.736, 1.866, 14.422], [-7.919, 0.45, 14.575], [-5.527, 4.246, 14.449], [-3.432, 3.477, 14.588], [-4.153, 0.092, 15.042], [-1.746, 4.02, 15.197], [-8.933, 2.724, 15.215], [-6.539, 1.406, 15.268], [-3.81, 2.499, 16.228], [-6.181, 3.789, 16.23], [-8.591, 5.082, 16.285], [-1.446, 1.227, 16.241], [-4.828, 4.714, 16.936], [-7.24, 0.796, 17.059], [-0.067, 2.102, 17.008], [-2.477, 3.41, 17.013], [-5.527, 1.178, 17.494], [-7.946, 2.469, 17.527], [-0.792, 3.778, 17.503], [-3.183, 5.09, 17.481], [-2.88, 2.292, 18.586], [-5.222, 3.59, 18.582], [-7.639, 4.85, 18.58], [-0.479, 0.992, 18.597], [-3.93, 4.486, 19.444], [-6.204, 0.522, 19.276], [-8.67, 1.872, 19.37], [-1.518, 3.207, 19.33], [-4.583, 0.98, 19.899], [-6.971, 2.249, 19.84], [-9.403, 3.557, 19.818], [-2.232, 4.879, 19.834], [-1.961, 2.06, 20.955], [-4.276, 3.379, 20.976], [-6.698, 4.648, 20.924], [-9.072, 0.723, 20.92]]}}, {"contact_face": "(11-1)", "contact_strains_percent": [4.6, -2.2], "area_angstrom2": 66.2, "formula": "H25Ga72N72V61", "electron_barrier_eV": 0.88, "hole_barrier_eV": 2.28, "interface_energy_J_per_m2": 0.95, "k_mesh": [6, 2, 1], "largest_force_eV_per_angstrom": 0.229, "relaxation_settled": true, "thickest_mixed_layer_angstrom": 2.4, "contact_atoms": 86, "contact_atoms_over_3.6_angstrom_from_the_semiconductors": 39, "structure_from_the_learned_potential": {"lattice_angstrom": [[0.0, 5.194, 0.0], [-12.754, 0.0, 0.0], [2.61, 0.087, 38.309]], "species": ["H", "V", "V", "V", "V", "V", "V", "V", "V", "V", "V", "H", "H", "N", "H", "V", "V", "V", "V", "V", "N", "V", "V", "V", "V", "V", "N", "N", "V", "Ga", "Ga", "Ga", "Ga", "Ga", "Ga", "Ga", "Ga", "N", "N", "N", "N", "N", "N", "N", "Ga", "N", "Ga", "Ga", "Ga", "Ga", "Ga", "Ga", "N", "N", "Ga", "N", "N", "N", "N", "N", "N", "Ga", "Ga", "Ga", "Ga", "Ga", "N", "Ga", "N", "Ga", "N", "Ga", "N", "Ga", "N", "Ga", "N", "Ga", "N", "Ga", "N", "Ga", "N", "Ga", "N", "Ga", "N", "Ga", "N", "Ga", "N", "Ga", "N", "Ga", "N", "Ga", "N", "Ga", "N", "Ga", "N", "Ga", "N", "Ga", "N", "Ga", "N", "Ga", "N", "Ga", "N", "Ga", "N", "Ga", "N", "Ga", "N", "Ga", "N", "Ga", "N", "Ga", "N", "Ga", "N", "Ga", "N", "Ga", "N", "Ga", "Ga", "Ga", "Ga", "N", "N", "N", "N", "N", "N", "N", "Ga", "Ga", "Ga", "N", "Ga", "Ga", "Ga", "Ga", "N", "N", "N", "Ga", "N", "N", "N", "N", "N", "Ga", "Ga", "Ga", "Ga", "Ga", "Ga", "Ga", "Ga", "N", "N", "N", "H", "H", "V", "V", "V", "V", "V", "V", "V", "N", "V", "V", "V", "H", "H", "H", "V", "V", "V", "V", "V", "V", "V", "V", "V", "V", "H", "H", "H", "H", "H", "V", "V", "V", "V", "V", "V", "V", "V", "V", "V", "H", "H", "H", "H", "H", "H", "V", "V", "V", "V", "V", "V", "V", "V", "V", "V", "H", "H", "H", "H", "H"], "cartesian_positions_angstrom": [[-2.379, 2.222, -18.742], [-0.169, 2.915, -16.167], [-10.328, 3.836, -16.127], [-2.612, 1.898, -15.926], [-0.12, 0.394, -15.973], [-7.619, 4.852, -15.82], [-10.312, 1.331, -15.972], [-5.25, 3.34, -15.905], [-7.643, 2.344, -15.954], [-5.108, 0.716, -15.671], [-2.65, 4.564, -15.685], [-9.182, 4.509, -14.893], [-12.566, 3.901, -14.713], [-4.383, 4.497, -14.519], [-7.974, 1.663, -14.337], [-11.789, 2.346, -14.031], [-9.218, 2.945, -13.985], [-1.322, 1.343, -13.891], [-3.781, 2.771, -13.864], [-11.456, 5.001, -13.914], [-10.204, 1.28, -13.913], [-1.239, 4.03, -13.691], [-6.181, 4.268, -13.551], [-6.393, 1.645, -13.601], [-8.673, 0.233, -13.463], [-3.547, 0.344, -13.094], [-7.32, 0.136, -12.191], [-1.718, 0.217, -12.137], [-12.627, 0.834, -12.092], [-7.85, 3.024, -11.941], [-11.22, 3.43, -11.932], [-2.237, 2.638, -11.858], [-4.893, 2.409, -11.701], [-4.745, 5.193, -10.228], [-7.844, 5.224, -10.187], [-11.097, 5.232, -10.107], [-1.681, 5.101, -10.104], [-1.7, 3.162, -10.077], [-7.945, 3.271, -10.056], [-11.156, 3.269, -9.996], [-4.803, 3.239, -9.971], [-0.036, 0.636, -9.309], [-9.477, 0.655, -9.284], [-6.322, 0.644, -9.208], [-0.043, 2.59, -9.214], [-3.193, 0.602, -9.167], [-9.538, 2.602, -9.195], [-6.386, 2.589, -9.111], [-3.242, 2.542, -9.069], [-9.535, 5.187, -7.38], [-0.006, 5.178, -7.371], [-6.365, 5.186, -7.351], [-0.02, 3.224, -7.385], [-9.559, 3.234, -7.366], [-3.195, 5.168, -7.316], [-6.386, 3.235, -7.308], [-3.195, 3.223, -7.287], [-11.154, 0.636, -6.495], [-1.582, 0.629, -6.448], [-7.967, 0.641, -6.452], [-4.784, 0.635, -6.43], [-11.161, 2.599, -6.453], [-7.981, 2.596, -6.411], [-1.588, 2.584, -6.41], [-4.796, 2.587, -6.389], [-4.784, -0.001, -4.58], [-4.784, 3.242, -4.581], [-1.591, -0.002, -4.586], [-1.591, 3.237, -4.596], [-11.157, 0.004, -4.608], [-11.162, 3.237, -4.622], [-7.97, 0.001, -4.593], [-7.975, 3.24, -4.593], [-6.377, 2.599, -3.682], [-6.377, 0.642, -3.682], [-3.188, 2.599, -3.682], [-3.188, 0.642, -3.682], [0.0, 2.599, -3.682], [0.0, 0.642, -3.682], [-9.565, 2.599, -3.682], [-9.565, 0.642, -3.682], [-3.188, 0.002, -1.841], [-3.188, 3.239, -1.841], [0.0, 0.002, -1.841], [0.0, 3.239, -1.841], [-9.565, 0.002, -1.841], [-9.565, 3.239, -1.841], [-6.377, 0.002, -1.841], [-6.377, 3.239, -1.841], [-4.783, 2.599, -0.92], [-4.783, 0.642, -0.92], [-1.594, 2.599, -0.92], [-1.594, 0.642, -0.92], [-11.16, 2.599, -0.92], [-11.16, 0.642, -0.92], [-7.971, 2.599, -0.92], [-7.971, 0.642, -0.92], [-1.594, 0.002, 0.92], [-1.594, 3.239, 0.92], [-11.16, 0.002, 0.92], [-11.16, 3.239, 0.92], [-7.971, 0.002, 0.92], [-7.971, 3.239, 0.92], [-4.783, 0.002, 0.92], [-4.783, 3.239, 0.92], [-3.188, 2.599, 1.841], [-3.188, 0.642, 1.841], [0.0, 2.599, 1.841], [0.0, 0.642, 1.841], [-9.565, 2.599, 1.841], [-9.565, 0.642, 1.841], [-6.377, 2.599, 1.841], [-6.377, 0.642, 1.841], [0.0, 0.002, 3.682], [0.0, 3.239, 3.682], [-9.565, 0.002, 3.682], [-9.565, 3.239, 3.682], [-6.377, 0.002, 3.682], [-6.377, 3.239, 3.682], [-3.188, 0.002, 3.682], [-3.188, 3.239, 3.682], [-1.598, 2.602, 4.58], [-1.596, 0.653, 4.57], [-11.155, 2.597, 4.584], [-11.157, 0.646, 4.575], [-7.965, 2.6, 4.617], [-7.963, 0.637, 4.622], [-4.789, 2.604, 4.609], [-4.79, 0.644, 4.613], [-11.148, 5.183, 6.379], [-1.606, 5.204, 6.377], [-4.804, 5.206, 6.444], [-7.935, 5.188, 6.452], [-1.61, 3.253, 6.426], [-11.144, 3.231, 6.442], [-4.815, 3.248, 6.476], [-7.955, 3.226, 6.5], [-12.751, 0.65, 7.25], [-3.186, 0.676, 7.297], [-9.562, 0.621, 7.309], [-0.011, 2.596, 7.302], [-3.201, 2.625, 7.35], [-9.566, 2.571, 7.376], [-6.365, 0.63, 7.457], [-6.372, 2.594, 7.454], [-0.007, 5.19, 9.036], [-9.576, 5.12, 9.084], [-3.15, 5.252, 9.095], [-0.017, 3.246, 9.148], [-3.212, 3.303, 9.199], [-9.597, 3.181, 9.286], [-6.342, 5.189, 9.317], [-6.386, 3.228, 9.386], [-11.175, 0.588, 9.937], [-1.537, 0.738, 9.968], [-8.036, 0.585, 10.062], [-4.678, 0.73, 10.118], [-11.257, 2.527, 10.107], [-1.607, 2.695, 10.145], [-8.006, 2.542, 10.243], [-4.734, 2.706, 10.275], [-1.357, 4.991, 11.665], [-11.219, 5.207, 11.746], [-8.6, 0.212, 11.83], [-3.947, 0.302, 11.83], [-11.638, 2.658, 12.089], [-4.461, 3.363, 12.176], [-8.295, 2.47, 12.241], [-6.516, 4.018, 12.498], [-6.082, 0.883, 12.761], [-10.031, 2.625, 13.063], [-2.794, 3.413, 13.254], [-12.67, 3.909, 13.471], [-12.454, 1.359, 13.503], [-5.337, 4.576, 13.604], [-5.048, 2.07, 13.639], [-7.691, 3.789, 13.686], [-1.273, 2.387, 13.693], [-7.572, 1.278, 13.772], [-2.397, 0.764, 13.785], [-10.028, 5.165, 13.909], [-10.774, 1.638, 14.384], [-9.462, 3.493, 14.586], [-4.814, 0.419, 14.928], [-3.772, 4.039, 15.639], [-1.253, 4.973, 15.71], [-1.248, 2.492, 15.621], [-8.875, 1.918, 15.722], [-6.321, 2.973, 15.726], [-11.423, 3.434, 15.729], [-11.481, 0.721, 15.774], [-3.75, 1.531, 15.808], [-6.368, 0.424, 15.865], [-8.823, 4.596, 15.948], [-11.144, 1.496, 17.306], [-8.559, 2.671, 17.254], [-0.355, 1.153, 16.344], [-3.511, 4.717, 17.236], [-5.993, 3.717, 17.268], [-7.622, 1.211, 17.93], [-5.079, 2.26, 17.94], [-10.227, 0.07, 17.94], [-12.769, 4.255, 17.878], [-2.592, 3.329, 17.916], [-7.592, 3.916, 18.029], [-5.072, 4.991, 18.034], [-10.186, 2.803, 17.979], [-12.759, 1.73, 17.938], [-2.572, 0.765, 17.98], [-1.593, 2.054, 18.567], [-9.249, 1.307, 18.706], [-6.678, 2.421, 18.754], [-12.51, -0.216, 19.502], [-1.617, 4.606, 18.65], [-4.182, 3.523, 18.75], [-6.298, 0.565, 20.122], [-3.881, 1.558, 20.187], [-8.914, 4.671, 20.087], [-11.513, 3.606, 20.11], [-1.374, 2.502, 20.244], [-6.321, 3.241, 20.26], [-3.842, 4.254, 20.314], [-8.96, 2.196, 20.179], [-11.511, 1.039, 20.244], [-1.35, -0.036, 20.333], [-7.95, 0.826, 20.717], [-6.035, 1.064, 21.821], [-10.509, 4.807, 20.848], [-1.04, 3.599, 21.559], [-2.66, 2.027, 21.361]]}, "structure_relaxed_in_r2scan": {"lattice_angstrom": [[0.0, 5.194, 0.0], [-12.754, 0.0, 0.0], [2.697, 0.26, 38.263]], "species": ["H", "V", "V", "V", "V", "V", "V", "V", "V", "V", "V", "H", "H", "N", "H", "V", "V", "V", "V", "V", "N", "V", "V", "V", "V", "V", "N", "N", "V", "Ga", "Ga", "Ga", "Ga", "Ga", "Ga", "Ga", "Ga", "N", "N", "N", "N", "N", "N", "N", "Ga", "N", "Ga", "Ga", "Ga", "Ga", "Ga", "Ga", "N", "N", "Ga", "N", "N", "N", "N", "N", "N", "Ga", "Ga", "Ga", "Ga", "Ga", "N", "Ga", "N", "Ga", "N", "Ga", "N", "Ga", "N", "Ga", "N", "Ga", "N", "Ga", "N", "Ga", "N", "Ga", "N", "Ga", "N", "Ga", "N", "Ga", "N", "Ga", "N", "Ga", "N", "Ga", "N", "Ga", "N", "Ga", "N", "Ga", "N", "Ga", "N", "Ga", "N", "Ga", "N", "Ga", "N", "Ga", "N", "Ga", "N", "Ga", "N", "Ga", "N", "Ga", "N", "Ga", "N", "Ga", "N", "Ga", "N", "Ga", "N", "Ga", "Ga", "Ga", "Ga", "N", "N", "N", "N", "N", "N", "N", "Ga", "Ga", "Ga", "N", "Ga", "Ga", "Ga", "Ga", "N", "N", "N", "Ga", "N", "N", "N", "N", "N", "Ga", "Ga", "Ga", "Ga", "Ga", "Ga", "Ga", "Ga", "N", "N", "N", "H", "H", "V", "V", "V", "V", "V", "V", "V", "N", "V", "V", "V", "H", "H", "H", "V", "V", "V", "V", "V", "V", "V", "V", "V", "V", "H", "H", "H", "H", "H", "V", "V", "V", "V", "V", "V", "V", "V", "V", "V", "H", "H", "H", "H", "H", "H", "V", "V", "V", "V", "V", "V", "V", "V", "V", "V", "H", "H", "H", "H", "H"], "cartesian_positions_angstrom": [[-2.409, 2.162, -18.751], [-0.184, 2.908, -16.144], [-10.354, 3.858, -16.099], [-2.676, 1.893, -15.953], [-0.12, 0.418, -15.989], [-7.673, 4.889, -15.825], [-10.327, 1.375, -15.936], [-5.28, 3.354, -15.905], [-7.684, 2.364, -15.905], [-5.167, 0.726, -15.698], [-2.691, 4.579, -15.675], [-9.222, 4.551, -14.871], [-12.624, 3.984, -14.77], [-4.414, 4.496, -14.515], [-8.025, 1.752, -14.287], [-11.88, 2.397, -13.949], [-9.299, 3.009, -13.964], [-1.401, 1.368, -13.965], [-3.835, 2.769, -13.827], [-11.462, 5.02, -13.964], [-10.279, 1.337, -13.888], [-1.272, 4.067, -13.694], [-6.238, 4.275, -13.573], [-6.389, 1.647, -13.627], [-8.736, 0.307, -13.46], [-3.62, 0.366, -13.096], [-7.349, 0.193, -12.204], [-1.716, 0.303, -12.154], [-12.581, 0.871, -12.135], [-7.915, 3.007, -11.935], [-11.024, 3.52, -11.919], [-2.196, 2.604, -11.874], [-4.893, 2.425, -11.687], [-4.733, 5.216, -10.3], [-7.841, 5.231, -10.198], [-11.109, 5.262, -10.102], [-1.669, 5.122, -10.139], [-1.683, 3.182, -10.085], [-7.938, 3.278, -10.039], [-11.139, 3.274, -9.972], [-4.8, 3.261, -9.962], [-0.048, 0.645, -9.255], [-9.469, 0.665, -9.256], [-6.315, 0.659, -9.216], [-0.031, 2.602, -9.222], [-3.183, 0.62, -9.177], [-9.531, 2.612, -9.182], [-6.378, 2.603, -9.114], [-3.23, 2.563, -9.088], [-9.53, 5.194, -7.39], [-0.008, 5.189, -7.379], [-6.356, 5.195, -7.376], [-0.017, 3.235, -7.371], [-9.55, 3.243, -7.34], [-3.191, 5.18, -7.345], [-6.38, 3.245, -7.295], [-3.19, 3.232, -7.285], [-11.15, 0.641, -6.485], [-1.585, 0.636, -6.436], [-7.957, 0.645, -6.446], [-4.779, 0.641, -6.429], [-11.16, 2.605, -6.459], [-7.974, 2.599, -6.412], [-1.586, 2.589, -6.417], [-4.789, 2.593, -6.4], [-4.784, -0.001, -4.594], [-4.784, 3.241, -4.575], [-1.592, -0.001, -4.597], [-1.591, 3.239, -4.587], [-11.158, 0.005, -4.62], [-11.162, 3.238, -4.611], [-7.969, 0.001, -4.604], [-7.973, 3.241, -4.582], [-6.377, 2.599, -3.682], [-6.377, 0.642, -3.682], [-3.188, 2.599, -3.682], [-3.188, 0.642, -3.682], [0.0, 2.599, -3.682], [0.0, 0.642, -3.682], [-9.565, 2.599, -3.682], [-9.565, 0.642, -3.682], [-3.188, 0.002, -1.841], [-3.188, 3.239, -1.841], [0.0, 0.002, -1.841], [0.0, 3.239, -1.841], [-9.565, 0.002, -1.841], [-9.565, 3.239, -1.841], [-6.377, 0.002, -1.841], [-6.377, 3.239, -1.841], [-4.783, 2.599, -0.92], [-4.783, 0.642, -0.92], [-1.594, 2.599, -0.92], [-1.594, 0.642, -0.92], [-11.16, 2.599, -0.92], [-11.16, 0.642, -0.92], [-7.971, 2.599, -0.92], [-7.971, 0.642, -0.92], [-1.594, 0.002, 0.92], [-1.594, 3.239, 0.92], [-11.16, 0.002, 0.92], [-11.16, 3.239, 0.92], [-7.971, 0.002, 0.92], [-7.971, 3.239, 0.92], [-4.783, 0.002, 0.92], [-4.783, 3.239, 0.92], [-3.188, 2.599, 1.841], [-3.188, 0.642, 1.841], [0.0, 2.599, 1.841], [0.0, 0.642, 1.841], [-9.565, 2.599, 1.841], [-9.565, 0.642, 1.841], [-6.377, 2.599, 1.841], [-6.377, 0.642, 1.841], [0.0, 0.002, 3.682], [0.0, 3.239, 3.682], [-9.565, 0.002, 3.682], [-9.565, 3.239, 3.682], [-6.377, 0.002, 3.682], [-6.377, 3.239, 3.682], [-3.188, 0.002, 3.682], [-3.188, 3.239, 3.682], [-1.599, 2.598, 4.586], [-1.596, 0.649, 4.562], [-11.156, 2.591, 4.591], [-11.155, 0.64, 4.571], [-7.966, 2.594, 4.624], [-7.963, 0.632, 4.617], [-4.79, 2.599, 4.617], [-4.791, 0.64, 4.608], [-11.146, 5.169, 6.386], [-1.608, 5.194, 6.379], [-4.81, 5.195, 6.452], [-7.937, 5.171, 6.458], [-1.613, 3.244, 6.419], [-11.145, 3.218, 6.435], [-4.82, 3.236, 6.469], [-7.958, 3.21, 6.493], [-12.75, 0.638, 7.234], [-3.189, 0.666, 7.28], [-9.559, 0.601, 7.312], [-0.017, 2.583, 7.314], [-3.203, 2.616, 7.362], [-9.57, 2.552, 7.383], [-6.374, 0.612, 7.455], [-6.375, 2.577, 7.465], [-0.014, 5.178, 9.034], [-9.577, 5.096, 9.102], [-3.155, 5.248, 9.094], [-0.02, 3.233, 9.138], [-3.218, 3.298, 9.184], [-9.596, 3.141, 9.266], [-6.352, 5.158, 9.336], [-6.406, 3.194, 9.364], [-11.184, 0.562, 9.94], [-1.539, 0.732, 9.943], [-8.04, 0.506, 10.13], [-4.688, 0.723, 10.102], [-11.266, 2.497, 10.105], [-1.616, 2.7, 10.193], [-8.019, 2.459, 10.253], [-4.742, 2.699, 10.268], [-1.382, 4.979, 11.641], [-11.237, 5.081, 11.734], [-8.655, -0.201, 11.838], [-3.943, 0.296, 11.819], [-11.643, 2.785, 12.06], [-4.52, 3.41, 12.137], [-8.268, 2.759, 12.191], [-6.816, 4.833, 12.66], [-5.906, 1.016, 12.689], [-10.007, 2.784, 13.041], [-2.776, 3.421, 13.278], [-12.704, 3.912, 13.484], [-12.434, 1.374, 13.478], [-5.272, 4.672, 13.645], [-5.022, 2.204, 13.64], [-7.578, 3.754, 13.799], [-1.282, 2.376, 13.675], [-7.536, 1.244, 13.631], [-2.38, 0.741, 13.759], [-10.047, 5.23, 13.913], [-10.78, 1.701, 14.377], [-9.724, 3.478, 14.698], [-4.741, 0.227, 15.11], [-3.766, 4.001, 15.66], [-1.279, 4.969, 15.686], [-1.276, 2.49, 15.621], [-8.871, 1.866, 15.641], [-6.328, 2.953, 15.734], [-11.447, 3.421, 15.698], [-11.503, 0.707, 15.759], [-3.757, 1.526, 15.804], [-6.37, 0.444, 15.833], [-8.824, 4.575, 15.883], [-11.105, 1.593, 17.204], [-8.538, 2.789, 17.105], [-0.384, 1.144, 16.353], [-3.482, 4.758, 17.199], [-5.954, 3.815, 17.203], [-7.626, 1.257, 17.868], [-5.087, 2.3, 17.896], [-10.218, 0.12, 17.876], [-12.76, 4.277, 17.843], [-2.577, 3.356, 17.888], [-7.568, 3.967, 18.012], [-5.038, 5.038, 18.048], [-10.16, 2.847, 17.958], [-12.733, 1.762, 17.92], [-2.548, 0.808, 17.954], [-1.571, 2.092, 18.561], [-9.261, 1.322, 18.746], [-6.659, 2.294, 18.903], [-12.444, -0.035, 19.38], [-1.608, 4.606, 18.679], [-4.1, 3.324, 18.925], [-6.276, 0.681, 20.088], [-3.827, 1.708, 20.14], [-8.893, 4.808, 20.032], [-11.488, 3.73, 20.081], [-1.32, 2.661, 20.191], [-6.286, 3.389, 20.238], [-3.786, 4.402, 20.288], [-8.901, 2.331, 20.144], [-11.44, 1.171, 20.217], [-1.285, 0.116, 20.3], [-7.939, 0.909, 20.771], [-5.962, 1.3, 21.71], [-10.474, 4.87, 20.894], [-0.921, 3.792, 21.465], [-2.622, 2.226, 21.303]]}}, {"contact_face": "(111)", "contact_strains_percent": [0.8, -4.4], "area_angstrom2": 66.2, "formula": "H36Ga63N64V70", "electron_barrier_eV": 0.72, "hole_barrier_eV": 2.43, "interface_energy_J_per_m2": 0.93, "rough_electron_barriers_at_the_semiconductors_upper_and_lower_faces_from_the_field_in_its_middle_eV": [0.58, 0.85], "k_mesh": [4, 4, 1], "largest_force_eV_per_angstrom": 0.282, "relaxation_settled": true, "thickest_mixed_layer_angstrom": 2.7, "contact_atoms": 106, "contact_atoms_over_3.6_angstrom_from_the_semiconductors": 58, "structure_from_the_learned_potential": {"lattice_angstrom": [[6.377, 5.194, 0.0], [-6.377, 5.194, 0.0], [-1.636, 0.371, 37.576]], "species": ["H", "H", "H", "V", "V", "V", "V", "V", "V", "V", "V", "V", "V", "H", "H", "H", "H", "V", "V", "N", "V", "V", "N", "V", "V", "V", "V", "V", "V", "H", "H", "N", "N", "Ga", "Ga", "Ga", "H", "Ga", "Ga", "Ga", "Ga", "N", "N", "N", "N", "N", "N", "N", "N", "Ga", "Ga", "Ga", "Ga", "Ga", "N", "Ga", "N", "Ga", "N", "Ga", "N", "Ga", "N", "Ga", "N", "Ga", "N", "Ga", "N", "Ga", "N", "Ga", "N", "Ga", "N", "Ga", "N", "Ga", "N", "Ga", "N", "Ga", "N", "Ga", "N", "Ga", "N", "Ga", "N", "Ga", "N", "Ga", "N", "Ga", "N", "Ga", "N", "Ga", "N", "Ga", "N", "Ga", "N", "Ga", "N", "Ga", "N", "Ga", "N", "Ga", "N", "Ga", "N", "Ga", "N", "Ga", "N", "Ga", "Ga", "Ga", "Ga", "N", "N", "N", "N", "N", "N", "N", "N", "Ga", "Ga", "Ga", "Ga", "Ga", "Ga", "Ga", "Ga", "N", "N", "N", "N", "N", "N", "N", "N", "Ga", "Ga", "Ga", "Ga", "Ga", "Ga", "Ga", "Ga", "N", "N", "N", "N", "H", "V", "V", "V", "V", "V", "V", "V", "V", "V", "V", "H", "H", "H", "H", "H", "H", "H", "V", "V", "V", "V", "V", "V", "V", "V", "V", "V", "H", "H", "V", "V", "V", "V", "V", "H", "H", "H", "H", "H", "V", "V", "V", "V", "V", "H", "V", "V", "V", "V", "V", "H", "H", "H", "H", "H", "V", "V", "V", "V", "V", "V", "V", "V", "V", "V", "H", "H", "H", "H", "H", "V", "V", "V", "V", "V"], "cartesian_positions_angstrom": [[1.535, 8.982, -13.47], [2.717, 3.88, -13.426], [0.14, 3.808, -13.206], [-0.761, 2.244, -13.131], [3.044, 7.62, -13.117], [-2.002, 7.532, -13.058], [-1.302, 5.109, -13.062], [1.87, 2.333, -13.045], [0.544, 7.593, -13.01], [1.326, 5.153, -13.01], [0.098, 10.278, -12.982], [-3.826, 5.136, -12.935], [3.948, 5.067, -12.92], [-0.988, 8.935, -12.622], [-2.532, 3.929, -12.614], [-2.385, 2.189, -11.643], [0.485, 7.835, -11.239], [0.097, 3.538, -11.276], [2.6, 3.612, -10.94], [3.876, 4.975, -10.92], [2.45, 6.384, -10.927], [-0.337, 6.219, -10.9], [1.206, 4.985, -10.902], [-2.279, 3.804, -10.829], [-2.838, 6.303, -10.819], [-0.887, 9.043, -10.8], [1.077, 1.127, -10.725], [-4.72, 3.901, -10.576], [-1.304, 1.224, -10.616], [-1.518, 7.401, -10.146], [2.403, 2.222, -9.891], [-0.024, 10.341, -9.545], [-3.444, 5.044, -9.531], [-0.412, 3.012, -9.025], [0.394, 7.419, -8.869], [3.217, 7.506, -8.867], [3.201, 2.962, -8.285], [0.003, 10.317, -7.536], [-3.225, 5.131, -7.52], [3.177, 5.306, -7.416], [-0.015, 5.317, -7.408], [3.192, 3.34, -7.334], [0.041, 8.396, -7.252], [-0.015, 3.345, -7.236], [-3.173, 3.224, -7.174], [-4.8, 5.841, -6.59], [-1.677, 5.85, -6.52], [4.838, 5.819, -6.497], [1.594, 5.836, -6.393], [1.592, 2.599, -6.467], [-1.603, 7.793, -6.431], [-1.566, 2.58, -6.342], [1.613, 7.784, -6.295], [1.594, 5.164, -4.572], [1.599, 3.211, -4.624], [-1.607, 5.207, -4.621], [-1.588, 3.251, -4.56], [4.794, 5.186, -4.61], [-1.6, 8.427, -4.61], [-4.785, 5.23, -4.64], [1.593, 8.474, -4.536], [0.0, 2.599, -3.682], [0.0, 0.642, -3.682], [-3.188, 2.599, -3.682], [3.188, 5.836, -3.682], [3.188, 2.599, -3.682], [-3.188, 5.836, -3.682], [0.0, 7.792, -3.682], [0.0, 5.836, -3.682], [3.188, 5.196, -1.841], [3.188, 3.239, -1.841], [0.0, 5.196, -1.841], [0.0, 3.239, -1.841], [0.0, 0.002, -1.841], [0.0, 8.433, -1.841], [-3.188, 5.196, -1.841], [-3.188, 3.239, -1.841], [1.594, 2.599, -0.92], [-4.783, 5.836, -0.92], [-1.594, 2.599, -0.92], [4.783, 5.836, -0.92], [-1.594, 7.792, -0.92], [-1.594, 5.836, -0.92], [1.594, 7.792, -0.92], [1.594, 5.836, -0.92], [4.783, 5.196, 0.92], [-1.594, 8.433, 0.92], [1.594, 5.196, 0.92], [1.594, 3.239, 0.92], [-4.783, 5.196, 0.92], [1.594, 8.433, 0.92], [-1.594, 5.196, 0.92], [-1.594, 3.239, 0.92], [3.188, 2.599, 1.841], [-3.188, 5.836, 1.841], [0.0, 2.599, 1.841], [0.0, 0.642, 1.841], [0.0, 7.792, 1.841], [0.0, 5.836, 1.841], [-3.188, 2.599, 1.841], [3.188, 5.836, 1.841], [0.0, 0.002, 3.682], [0.0, 8.433, 3.682], [3.188, 5.196, 3.682], [3.188, 3.239, 3.682], [-3.188, 5.196, 3.682], [-3.188, 3.239, 3.682], [0.0, 5.196, 3.682], [0.0, 3.239, 3.682], [-1.593, 7.791, 4.598], [-1.599, 5.836, 4.601], [1.595, 2.599, 4.602], [-4.779, 5.839, 4.596], [1.595, 7.797, 4.6], [1.592, 5.842, 4.58], [-1.594, 2.606, 4.604], [4.784, 5.845, 4.58], [4.784, 5.195, 6.384], [1.592, 5.193, 6.385], [-4.769, 5.197, 6.412], [-1.607, 5.196, 6.421], [-1.593, 8.431, 6.465], [1.594, 8.436, 6.47], [-1.593, 3.241, 6.48], [1.598, 3.236, 6.478], [3.186, 5.848, 7.271], [0.001, 0.647, 7.289], [0.003, 5.839, 7.297], [-3.193, 5.823, 7.373], [0.002, 7.789, 7.378], [-3.178, 7.774, 7.382], [3.184, 7.8, 7.388], [0.002, 2.594, 7.391], [3.197, 5.17, 9.044], [-0.014, 10.376, 9.068], [0.017, 5.179, 9.08], [-3.2, 5.195, 9.208], [3.224, 3.229, 9.268], [0.011, 8.438, 9.281], [-3.207, 3.256, 9.301], [-0.003, 3.244, 9.317], [4.766, 5.87, 9.879], [1.621, 5.846, 9.922], [-1.554, 5.859, 9.978], [-4.835, 5.887, 10.012], [-1.625, 2.603, 10.205], [1.635, 2.648, 10.224], [-1.567, 7.797, 10.228], [1.59, 7.794, 10.232], [4.555, 5.465, 11.708], [1.788, 5.279, 11.709], [-5.455, 5.47, 11.732], [-1.135, 5.349, 11.731], [1.881, 3.236, 12.144], [-1.886, 2.347, 12.243], [1.49, 8.008, 12.24], [-1.465, 7.824, 12.256], [-3.686, 5.8, 12.619], [3.433, 3.912, 13.33], [-0.355, 9.118, 13.355], [2.948, 6.777, 13.41], [0.357, 6.773, 13.421], [-4.193, 4.038, 13.546], [-1.637, 3.805, 13.562], [1.686, 1.718, 13.603], [0.814, 4.077, 13.607], [-0.768, 1.43, 13.647], [-2.21, 6.682, 13.656], [-5.664, 5.409, 14.039], [-0.564, 5.278, 14.067], [-2.78, 5.034, 14.136], [3.257, 5.323, 14.417], [-0.454, 9.378, 15.187], [-4.306, 4.213, 15.363], [-1.508, 4.004, 15.442], [1.965, 5.423, 15.671], [2.516, 2.706, 15.698], [1.247, 7.857, 15.669], [4.553, 5.403, 15.687], [-1.293, 7.894, 15.708], [-2.59, 2.635, 15.708], [-0.02, 2.729, 15.745], [-5.652, 5.434, 15.813], [-0.524, 5.469, 15.826], [-3.083, 5.425, 15.863], [1.204, 3.93, 16.234], [3.721, 3.913, 16.189], [-1.474, 4.129, 18.041], [-4.021, 4.146, 17.99], [1.039, 4.093, 18.001], [3.697, 4.101, 17.964], [-0.174, 9.338, 17.971], [-0.195, 2.947, 17.517], [-2.718, 2.984, 17.453], [2.866, 2.613, 18.43], [-1.322, 8.065, 17.526], [1.16, 8.125, 17.451], [0.357, 6.615, 17.933], [-2.182, 6.575, 17.952], [2.946, 6.638, 17.885], [-0.899, 1.375, 17.924], [1.648, 1.405, 17.939], [2.345, 5.121, 18.48], [-2.352, 2.824, 20.212], [1.469, 8.036, 20.19], [0.197, 2.834, 20.235], [2.77, 2.797, 20.229], [-1.068, 8.062, 20.166], [-1.018, 1.647, 19.697], [2.778, 6.851, 19.674], [1.507, 1.653, 19.722], [-1.977, 6.603, 20.576], [0.233, 6.853, 19.716], [-0.527, 5.309, 20.17], [-3.074, 5.277, 20.13], [2.056, 5.293, 20.202], [4.614, 5.299, 20.159], [-5.61, 5.303, 20.139], [3.159, 6.735, 22.415], [0.577, 6.784, 22.371], [-0.656, 1.539, 22.404], [1.877, 1.564, 22.401], [-1.97, 6.767, 22.364], [4.554, 5.482, 21.945], [1.914, 5.553, 21.962], [-5.607, 5.457, 21.931], [-2.838, 5.272, 22.733], [-0.282, 5.286, 22.755], [-1.448, 4.004, 22.327], [-4.023, 4.029, 22.294], [1.133, 4.016, 22.357], [3.682, 3.997, 22.374], [-0.178, 9.217, 22.327]]}, "structure_relaxed_in_r2scan": {"lattice_angstrom": [[6.377, 5.194, 0.0], [-6.377, 5.194, 0.0], [-1.786, 0.321, 37.496]], "species": ["H", "H", "H", "V", "V", "V", "V", "V", "V", "V", "V", "V", "V", "H", "H", "H", "H", "V", "V", "N", "V", "V", "N", "V", "V", "V", "V", "V", "V", "H", "H", "N", "N", "Ga", "Ga", "Ga", "H", "Ga", "Ga", "Ga", "Ga", "N", "N", "N", "N", "N", "N", "N", "N", "Ga", "Ga", "Ga", "Ga", "Ga", "N", "Ga", "N", "Ga", "N", "Ga", "N", "Ga", "N", "Ga", "N", "Ga", "N", "Ga", "N", "Ga", "N", "Ga", "N", "Ga", "N", "Ga", "N", "Ga", "N", "Ga", "N", "Ga", "N", "Ga", "N", "Ga", "N", "Ga", "N", "Ga", "N", "Ga", "N", "Ga", "N", "Ga", "N", "Ga", "N", "Ga", "N", "Ga", "N", "Ga", "N", "Ga", "N", "Ga", "N", "Ga", "N", "Ga", "N", "Ga", "N", "Ga", "N", "Ga", "Ga", "Ga", "Ga", "N", "N", "N", "N", "N", "N", "N", "N", "Ga", "Ga", "Ga", "Ga", "Ga", "Ga", "Ga", "Ga", "N", "N", "N", "N", "N", "N", "N", "N", "Ga", "Ga", "Ga", "Ga", "Ga", "Ga", "Ga", "Ga", "N", "N", "N", "N", "H", "V", "V", "V", "V", "V", "V", "V", "V", "V", "V", "H", "H", "H", "H", "H", "H", "H", "V", "V", "V", "V", "V", "V", "V", "V", "V", "V", "H", "H", "V", "V", "V", "V", "V", "H", "H", "H", "H", "H", "V", "V", "V", "V", "V", "H", "V", "V", "V", "V", "V", "H", "H", "H", "H", "H", "V", "V", "V", "V", "V", "V", "V", "V", "V", "V", "H", "H", "H", "H", "H", "V", "V", "V", "V", "V"], "cartesian_positions_angstrom": [[1.486, 9.012, -13.396], [3.061, 3.621, -13.437], [0.143, 3.865, -13.296], [-0.743, 2.307, -13.144], [3.066, 7.602, -13.068], [-2.003, 7.538, -13.023], [-1.289, 5.127, -13.047], [1.869, 2.349, -13.056], [0.564, 7.583, -12.965], [1.339, 5.159, -13.004], [0.079, 10.301, -12.968], [-3.809, 5.134, -12.956], [3.91, 5.083, -12.912], [-0.988, 8.944, -12.639], [-2.493, 3.918, -12.629], [-2.594, 2.18, -11.482], [0.407, 7.884, -11.202], [0.08, 3.472, -11.274], [2.585, 3.596, -10.875], [3.833, 4.975, -10.915], [2.41, 6.335, -10.827], [-0.332, 6.23, -10.884], [1.178, 4.954, -10.997], [-2.292, 3.777, -10.822], [-2.826, 6.313, -10.819], [-0.934, 9.072, -10.77], [1.022, 1.144, -10.807], [-4.717, 3.958, -10.609], [-1.337, 1.246, -10.677], [-1.498, 7.414, -10.071], [2.416, 2.168, -9.874], [-0.02, 10.388, -9.533], [-3.362, 5.014, -9.51], [-0.381, 3.045, -9.03], [0.449, 7.397, -8.878], [3.229, 7.529, -8.845], [3.21, 2.972, -8.282], [0.006, 10.321, -7.536], [-3.219, 5.13, -7.517], [3.163, 5.333, -7.447], [-0.015, 5.329, -7.412], [3.193, 3.352, -7.331], [0.048, 8.399, -7.265], [-0.018, 3.343, -7.225], [-3.172, 3.23, -7.15], [-4.795, 5.852, -6.573], [-1.674, 5.858, -6.501], [4.836, 5.828, -6.493], [1.591, 5.846, -6.377], [1.594, 2.609, -6.469], [-1.595, 7.801, -6.445], [-1.566, 2.586, -6.335], [1.608, 7.792, -6.294], [1.594, 5.167, -4.584], [1.601, 3.214, -4.611], [-1.608, 5.211, -4.632], [-1.588, 3.256, -4.541], [4.792, 5.189, -4.628], [-1.599, 8.43, -4.605], [-4.784, 5.233, -4.652], [1.592, 8.478, -4.523], [0.0, 2.599, -3.682], [0.0, 0.642, -3.682], [-3.188, 2.599, -3.682], [3.188, 5.836, -3.682], [3.188, 2.599, -3.682], [-3.188, 5.836, -3.682], [0.0, 7.792, -3.682], [0.0, 5.836, -3.682], [3.188, 5.196, -1.841], [3.188, 3.239, -1.841], [0.0, 5.196, -1.841], [0.0, 3.239, -1.841], [0.0, 0.002, -1.841], [0.0, 8.433, -1.841], [-3.188, 5.196, -1.841], [-3.188, 3.239, -1.841], [1.594, 2.599, -0.92], [-4.783, 5.836, -0.92], [-1.594, 2.599, -0.92], [4.783, 5.836, -0.92], [-1.594, 7.792, -0.92], [-1.594, 5.836, -0.92], [1.594, 7.792, -0.92], [1.594, 5.836, -0.92], [4.783, 5.196, 0.92], [-1.594, 8.433, 0.92], [1.594, 5.196, 0.92], [1.594, 3.239, 0.92], [-4.783, 5.196, 0.92], [1.594, 8.433, 0.92], [-1.594, 5.196, 0.92], [-1.594, 3.239, 0.92], [3.188, 2.599, 1.841], [-3.188, 5.836, 1.841], [0.0, 2.599, 1.841], [0.0, 0.642, 1.841], [0.0, 7.792, 1.841], [0.0, 5.836, 1.841], [-3.188, 2.599, 1.841], [3.188, 5.836, 1.841], [0.0, 0.002, 3.682], [0.0, 8.433, 3.682], [3.188, 5.196, 3.682], [3.188, 3.239, 3.682], [-3.188, 5.196, 3.682], [-3.188, 3.239, 3.682], [0.0, 5.196, 3.682], [0.0, 3.239, 3.682], [-1.593, 7.79, 4.606], [-1.598, 5.835, 4.596], [1.594, 2.598, 4.61], [-4.777, 5.838, 4.591], [1.596, 7.797, 4.607], [1.593, 5.842, 4.572], [-1.594, 2.605, 4.613], [4.785, 5.844, 4.573], [4.792, 5.197, 6.39], [1.598, 5.194, 6.389], [-4.761, 5.198, 6.42], [-1.6, 5.196, 6.43], [-1.586, 8.432, 6.458], [1.602, 8.437, 6.462], [-1.587, 3.241, 6.475], [1.603, 3.237, 6.472], [3.192, 5.852, 7.256], [0.01, 0.651, 7.279], [0.012, 5.841, 7.288], [-3.184, 5.826, 7.369], [0.01, 7.791, 7.387], [-3.172, 7.775, 7.393], [3.19, 7.804, 7.402], [0.008, 2.597, 7.405], [3.206, 5.174, 9.044], [0.005, 10.379, 9.076], [0.036, 5.189, 9.091], [-3.179, 5.202, 9.228], [3.232, 3.232, 9.249], [0.022, 8.44, 9.254], [-3.195, 3.262, 9.284], [0.011, 3.247, 9.298], [4.779, 5.857, 9.864], [1.642, 5.862, 9.922], [-1.528, 5.857, 9.99], [-4.819, 5.89, 10.015], [-1.617, 2.587, 10.207], [1.648, 2.652, 10.231], [-1.555, 7.792, 10.231], [1.596, 7.81, 10.236], [4.561, 5.434, 11.707], [1.822, 5.283, 11.718], [-5.456, 5.488, 11.751], [-1.067, 5.283, 11.746], [1.883, 3.244, 12.121], [-1.868, 2.34, 12.19], [1.509, 8.072, 12.217], [-1.449, 7.897, 12.216], [-3.663, 5.83, 12.628], [3.426, 3.929, 13.364], [-0.335, 9.149, 13.358], [2.99, 6.843, 13.406], [0.414, 6.814, 13.416], [-4.134, 4.077, 13.561], [-1.599, 3.8, 13.572], [1.691, 1.752, 13.6], [0.837, 4.104, 13.61], [-0.781, 1.457, 13.637], [-2.167, 6.736, 13.6], [-5.611, 5.405, 14.004], [-0.512, 5.285, 14.016], [-2.69, 5.069, 14.115], [3.257, 5.383, 14.43], [-0.485, 9.436, 15.165], [-4.262, 4.222, 15.393], [-1.474, 4.012, 16.131], [1.962, 5.462, 15.688], [2.526, 2.726, 15.697], [1.253, 7.891, 15.644], [4.56, 5.438, 15.684], [-1.262, 7.906, 15.671], [-2.582, 2.687, 15.687], [-0.027, 2.728, 15.762], [-5.653, 5.439, 15.796], [-0.525, 5.471, 15.784], [-3.078, 5.467, 15.82], [1.191, 3.944, 16.173], [3.781, 3.909, 16.117], [-1.5, 4.151, 17.99], [-4.06, 4.188, 17.952], [1.047, 4.118, 17.965], [3.687, 4.107, 17.898], [-0.19, 9.355, 17.926], [-0.152, 2.912, 17.6], [-2.75, 3.004, 17.475], [2.81, 2.642, 18.338], [-1.224, 7.979, 17.538], [1.202, 8.078, 17.481], [0.299, 6.621, 17.909], [-2.227, 6.588, 17.931], [2.889, 6.662, 17.86], [-0.948, 1.383, 17.904], [1.602, 1.413, 17.904], [2.374, 5.116, 18.461], [-2.435, 2.854, 20.151], [1.383, 8.052, 20.146], [0.14, 2.837, 20.146], [2.71, 2.837, 20.164], [-1.142, 8.068, 20.115], [-1.09, 1.652, 19.699], [2.714, 6.857, 19.666], [1.516, 1.609, 19.742], [-2.011, 6.576, 20.482], [0.193, 6.818, 19.72], [-0.613, 5.302, 20.136], [-3.173, 5.3, 20.094], [1.96, 5.319, 20.156], [4.522, 5.308, 20.107], [-5.711, 5.303, 20.101], [3.032, 6.743, 22.336], [0.454, 6.767, 22.322], [-0.764, 1.535, 22.309], [1.782, 1.541, 22.316], [-2.078, 6.776, 22.311], [4.395, 5.518, 21.906], [1.808, 5.533, 21.942], [-5.72, 5.431, 21.936], [-3.011, 5.307, 22.591], [-0.339, 5.219, 22.669], [-1.562, 4.007, 22.251], [-4.153, 4.006, 22.242], [1.028, 3.989, 22.285], [3.581, 4.004, 22.332], [-0.304, 9.197, 22.295]]}}, {"contact_face": "(001)", "contact_strains_percent": [4.4, -2.2], "area_angstrom2": 66.2, "formula": "H31Ga56N58V79", "electron_barrier_eV": 0.83, "hole_barrier_eV": 2.33, "interface_energy_J_per_m2": 0.99, "k_mesh": [6, 2, 1], "largest_force_eV_per_angstrom": 0.114, "relaxation_settled": true, "thickest_mixed_layer_angstrom": 0.5, "contact_atoms": 110, "contact_atoms_over_3.6_angstrom_from_the_semiconductors": 71, "structure_from_the_learned_potential": {"lattice_angstrom": [[0.0, 5.194, 0.0], [-12.754, 0.0, 0.0], [5.058, -1.83, 36.789]], "species": ["H", "H", "H", "H", "H", "H", "H", "H", "H", "H", "V", "V", "V", "V", "V", "V", "V", "V", "V", "V", "V", "V", "V", "V", "V", "V", "N", "V", "V", "V", "N", "N", "N", "Ga", "N", "Ga", "Ga", "Ga", "Ga", "Ga", "N", "Ga", "Ga", "N", "N", "N", "N", "N", "Ga", "N", "N", "Ga", "Ga", "Ga", "Ga", "N", "Ga", "N", "Ga", "N", "Ga", "N", "Ga", "N", "Ga", "N", "Ga", "N", "Ga", "N", "Ga", "N", "Ga", "N", "Ga", "N", "Ga", "N", "Ga", "N", "Ga", "N", "Ga", "N", "Ga", "N", "Ga", "N", "Ga", "N", "Ga", "N", "Ga", "N", "Ga", "N", "Ga", "N", "Ga", "N", "Ga", "N", "Ga", "N", "Ga", "N", "Ga", "N", "Ga", "N", "Ga", "N", "Ga", "N", "Ga", "N", "Ga", "N", "Ga", "Ga", "Ga", "N", "N", "Ga", "N", "N", "N", "N", "N", "N", "Ga", "Ga", "Ga", "Ga", "Ga", "Ga", "Ga", "Ga", "N", "N", "N", "V", "V", "V", "V", "N", "V", "V", "N", "V", "V", "V", "V", "H", "V", "V", "V", "V", "V", "V", "V", "V", "V", "V", "H", "H", "V", "V", "V", "V", "V", "V", "V", "V", "V", "V", "H", "H", "H", "H", "H", "H", "H", "H", "V", "V", "V", "V", "V", "V", "V", "V", "V", "V", "H", "H", "H", "H", "H", "H", "H", "H", "H", "H", "V", "V", "V", "V", "V", "V", "V", "V", "V", "V", "V", "V", "V", "V", "V", "V", "V", "V", "V", "V"], "cartesian_positions_angstrom": [[-5.967, 0.349, -15.472], [-11.098, 5.019, -15.559], [-3.464, 1.894, -15.488], [-8.549, 1.373, -15.529], [-11.114, 2.432, -15.56], [-8.552, 3.943, -15.515], [-5.962, 2.914, -15.465], [-0.942, 0.859, -15.535], [-0.96, 3.472, -15.51], [-12.013, 2.389, -13.715], [-10.79, 4.558, -12.845], [-3.09, 3.986, -12.764], [-8.21, 0.757, -12.798], [-5.729, 2.405, -12.777], [-5.712, 5.011, -12.747], [-3.165, 1.367, -12.723], [-8.232, 3.388, -12.72], [-0.6, 2.922, -12.719], [-0.562, 0.31, -12.7], [-10.644, 1.894, -12.675], [-4.468, 3.249, -10.994], [-11.933, 3.706, -10.884], [-7.254, 1.721, -10.778], [-1.841, 1.979, -10.762], [-9.478, 4.83, -10.734], [-6.792, 4.398, -10.635], [-8.387, 3.262, -10.636], [-11.937, 0.98, -10.543], [-1.717, 4.675, -10.481], [-4.418, 0.624, -10.433], [-0.059, 4.873, -9.385], [-6.21, 0.598, -9.374], [-2.851, 0.657, -9.306], [-10.01, 2.644, -9.354], [-9.869, 0.73, -9.324], [-5.791, 2.599, -9.011], [-3.181, 2.788, -8.942], [-0.31, 2.814, -8.946], [-9.605, 5.195, -7.495], [-6.368, 5.204, -7.448], [-9.603, 3.231, -7.487], [-3.138, 5.253, -7.368], [-12.743, 5.154, -7.369], [-6.346, 3.244, -7.31], [-3.183, 3.306, -7.137], [-0.03, 3.224, -7.133], [-7.988, 0.626, -6.559], [-4.776, 0.661, -6.491], [-8.012, 2.592, -6.526], [-11.155, 0.628, -6.488], [-1.561, 0.649, -6.444], [-11.125, 2.578, -6.421], [-4.793, 2.608, -6.328], [-1.601, 2.58, -6.296], [-4.784, 0.012, -4.599], [-4.788, 3.258, -4.547], [-1.588, -0.0, -4.575], [-1.599, 3.253, -4.524], [-11.156, -0.003, -4.607], [-11.148, 3.234, -4.602], [-7.976, 0.001, -4.643], [-7.979, 3.224, -4.663], [-6.377, 2.599, -3.682], [-6.377, 0.642, -3.682], [-3.188, 2.599, -3.682], [-3.188, 0.642, -3.682], [0.0, 2.599, -3.682], [0.0, 0.642, -3.682], [-9.565, 2.599, -3.682], [-9.565, 0.642, -3.682], [-3.188, 0.002, -1.841], [-3.188, 3.239, -1.841], [0.0, 0.002, -1.841], [0.0, 3.239, -1.841], [-9.565, 0.002, -1.841], [-9.565, 3.239, -1.841], [-6.377, 0.002, -1.841], [-6.377, 3.239, -1.841], [-4.783, 2.599, -0.92], [-4.783, 0.642, -0.92], [-1.594, 2.599, -0.92], [-1.594, 0.642, -0.92], [-11.16, 2.599, -0.92], [-11.16, 0.642, -0.92], [-7.971, 2.599, -0.92], [-7.971, 0.642, -0.92], [-1.594, 0.002, 0.92], [-1.594, 3.239, 0.92], [-11.16, 0.002, 0.92], [-11.16, 3.239, 0.92], [-7.971, 0.002, 0.92], [-7.971, 3.239, 0.92], [-4.783, 0.002, 0.92], [-4.783, 3.239, 0.92], [-3.188, 2.599, 1.841], [-3.188, 0.642, 1.841], [0.0, 2.599, 1.841], [0.0, 0.642, 1.841], [-9.565, 2.599, 1.841], [-9.565, 0.642, 1.841], [-6.377, 2.599, 1.841], [-6.377, 0.642, 1.841], [0.0, 0.002, 3.682], [0.0, 3.239, 3.682], [-9.565, 0.002, 3.682], [-9.565, 3.239, 3.682], [-6.377, 0.002, 3.682], [-6.377, 3.239, 3.682], [-3.188, 0.002, 3.682], [-3.188, 3.239, 3.682], [-1.597, 2.602, 4.654], [-1.599, 0.628, 4.678], [-11.159, 2.593, 4.611], [-11.164, 0.638, 4.576], [-7.965, 2.602, 4.575], [-7.975, 0.659, 4.534], [-4.776, 2.621, 4.596], [-4.784, 0.671, 4.558], [-7.973, 5.193, 6.313], [-11.163, 5.14, 6.351], [-4.815, 5.243, 6.349], [-7.954, 3.25, 6.421], [-4.748, 3.297, 6.445], [-1.615, 5.188, 6.539], [-11.138, 3.19, 6.517], [-1.582, 3.224, 6.594], [-9.562, 0.602, 7.207], [-6.427, 0.741, 7.208], [-12.707, 0.583, 7.371], [-3.27, 0.722, 7.374], [-9.487, 2.542, 7.378], [-6.348, 2.7, 7.418], [-12.722, 2.548, 7.502], [-3.218, 2.699, 7.508], [-6.65, 5.019, 8.893], [-9.53, 5.117, 8.985], [-12.11, 5.099, 9.064], [-4.031, 0.238, 9.039], [-9.187, 2.91, 9.339], [-12.524, 3.036, 9.428], [-3.48, 3.369, 9.455], [-5.308, 3.402, 10.367], [-10.714, 2.991, 10.467], [-8.376, 1.46, 10.668], [-8.082, 4.026, 10.738], [-1.716, 0.513, 10.805], [-2.966, 2.035, 10.817], [-0.233, 1.609, 10.855], [-6.793, 2.415, 10.9], [-0.584, 4.122, 10.968], [-5.582, 0.789, 10.986], [-10.733, 0.313, 11.137], [-3.158, 4.585, 11.12], [-12.104, 3.082, 11.698], [-6.808, 2.472, 12.808], [-9.437, 3.61, 12.843], [-9.325, 0.904, 12.963], [-1.761, 0.489, 12.954], [-6.846, 5.071, 12.93], [-11.978, 4.66, 13.021], [-4.298, 1.414, 12.956], [-1.806, 3.062, 12.988], [-11.976, 2.011, 13.062], [-4.379, 4.002, 13.006], [-8.152, 2.908, 13.888], [-10.303, 2.256, 13.553], [-0.522, 1.215, 15.083], [-10.618, 0.11, 15.137], [-8.155, 4.286, 15.09], [-5.598, 0.639, 15.026], [-3.08, 4.773, 15.077], [-0.518, 3.817, 15.065], [-10.683, 2.775, 15.191], [-8.109, 1.621, 15.117], [-5.496, 3.256, 15.032], [-3.084, 2.263, 15.033], [-9.671, 1.504, 15.802], [-11.675, 1.415, 15.73], [-6.504, 1.988, 15.665], [-1.492, 5.111, 15.695], [-6.528, 4.504, 15.683], [-4.009, 0.932, 15.658], [-11.688, 4.084, 15.71], [-1.494, 2.513, 15.699], [-12.012, 4.458, 17.381], [-9.46, 3.409, 17.313], [-6.942, 2.361, 17.32], [-4.364, 3.927, 17.261], [-1.845, 2.918, 17.345], [-12.008, 1.857, 17.39], [-9.4, 0.757, 17.37], [-6.938, 4.95, 17.322], [-4.37, 1.352, 17.308], [-1.817, 0.297, 17.351], [-11.772, 3.3, 18.725], [-8.467, 2.295, 18.289], [-5.894, 1.266, 18.248], [-3.393, 2.839, 18.285], [-0.822, 1.827, 18.325], [-11.793, 0.697, 18.729], [-9.268, 4.888, 18.76], [-5.87, 3.886, 18.254], [-3.367, 0.27, 18.282], [-1.592, 4.331, 18.696], [-0.591, 0.662, 19.662], [-10.782, 4.779, 19.668], [-8.233, 3.749, 19.604], [-5.709, 0.116, 19.6], [-3.156, 4.297, 19.621], [-0.561, 3.243, 19.677], [-10.779, 2.208, 19.726], [-8.262, 1.166, 19.643], [-5.702, 2.72, 19.598], [-3.149, 1.69, 19.631], [-12.059, 3.911, 21.973], [-9.624, 2.923, 21.965], [-7.019, 1.902, 21.89], [-4.443, 3.416, 21.922], [-1.901, 2.392, 21.915], [-12.067, 1.413, 21.933], [-9.579, 0.327, 21.967], [-7.018, 4.453, 21.887], [-4.462, 0.816, 21.936], [-1.908, 4.999, 21.937]]}, "structure_relaxed_in_r2scan": {"lattice_angstrom": [[0.0, 5.194, 0.0], [-12.754, 0.0, 0.0], [5.259, -1.574, 36.744]], "species": ["H", "H", "H", "H", "H", "H", "H", "H", "H", "H", "V", "V", "V", "V", "V", "V", "V", "V", "V", "V", "V", "V", "V", "V", "V", "V", "N", "V", "V", "V", "N", "N", "N", "Ga", "N", "Ga", "Ga", "Ga", "Ga", "Ga", "N", "Ga", "Ga", "N", "N", "N", "N", "N", "Ga", "N", "N", "Ga", "Ga", "Ga", "Ga", "N", "Ga", "N", "Ga", "N", "Ga", "N", "Ga", "N", "Ga", "N", "Ga", "N", "Ga", "N", "Ga", "N", "Ga", "N", "Ga", "N", "Ga", "N", "Ga", "N", "Ga", "N", "Ga", "N", "Ga", "N", "Ga", "N", "Ga", "N", "Ga", "N", "Ga", "N", "Ga", "N", "Ga", "N", "Ga", "N", "Ga", "N", "Ga", "N", "Ga", "N", "Ga", "N", "Ga", "N", "Ga", "N", "Ga", "N", "Ga", "N", "Ga", "N", "Ga", "Ga", "Ga", "N", "N", "Ga", "N", "N", "N", "N", "N", "N", "Ga", "Ga", "Ga", "Ga", "Ga", "Ga", "Ga", "Ga", "N", "N", "N", "V", "V", "V", "V", "N", "V", "V", "N", "V", "V", "V", "V", "H", "V", "V", "V", "V", "V", "V", "V", "V", "V", "V", "H", "H", "V", "V", "V", "V", "V", "V", "V", "V", "V", "V", "H", "H", "H", "H", "H", "H", "H", "H", "V", "V", "V", "V", "V", "V", "V", "V", "V", "V", "H", "H", "H", "H", "H", "H", "H", "H", "H", "H", "V", "V", "V", "V", "V", "V", "V", "V", "V", "V", "V", "V", "V", "V", "V", "V", "V", "V", "V", "V"], "cartesian_positions_angstrom": [[-6.092, 0.302, -15.513], [-11.19, 4.964, -15.554], [-3.564, 1.844, -15.507], [-8.642, 1.344, -15.528], [-11.216, 2.388, -15.59], [-8.66, 3.906, -15.519], [-6.083, 2.874, -15.48], [-1.031, 0.809, -15.538], [-1.041, 3.424, -15.529], [-12.116, 2.325, -13.698], [-10.865, 4.516, -12.88], [-3.173, 3.945, -12.802], [-8.315, 0.695, -12.767], [-5.81, 2.35, -12.776], [-5.798, 4.948, -12.738], [-3.261, 1.326, -12.714], [-8.308, 3.305, -12.677], [-0.691, 2.926, -12.715], [-0.647, 0.314, -12.701], [-10.748, 1.863, -12.666], [-4.539, 3.205, -11.011], [-11.939, 3.757, -10.872], [-7.624, 1.608, -10.585], [-1.939, 1.994, -10.782], [-9.545, 4.848, -10.759], [-6.816, 4.379, -10.595], [-8.424, 3.327, -10.672], [-12.221, 1.017, -10.649], [-1.836, 4.689, -10.515], [-4.521, 0.63, -10.442], [-0.135, 4.863, -9.4], [-6.261, 0.582, -9.309], [-2.957, 0.608, -9.279], [-10.098, 2.638, -9.33], [-9.328, 0.859, -9.341], [-5.891, 2.572, -9.022], [-3.256, 2.744, -8.933], [-0.392, 2.829, -8.958], [-9.528, 5.231, -7.525], [-6.366, 5.191, -7.408], [-9.606, 3.271, -7.462], [-3.151, 5.239, -7.369], [-12.75, 5.163, -7.399], [-6.354, 3.242, -7.273], [-3.2, 3.298, -7.128], [-0.043, 3.241, -7.131], [-7.967, 0.644, -6.501], [-4.774, 0.658, -6.46], [-8.02, 2.604, -6.515], [-11.133, 0.648, -6.535], [-1.566, 0.655, -6.443], [-11.134, 2.605, -6.439], [-4.805, 2.606, -6.323], [-1.609, 2.588, -6.302], [-4.784, 0.007, -4.6], [-4.787, 3.255, -4.53], [-1.589, -0.0, -4.591], [-1.601, 3.254, -4.513], [-11.15, 0.003, -4.643], [-11.152, 3.237, -4.596], [-7.975, 0.001, -4.639], [-7.98, 3.232, -4.634], [-6.377, 2.599, -3.682], [-6.377, 0.642, -3.682], [-3.188, 2.599, -3.682], [-3.188, 0.642, -3.682], [0.0, 2.599, -3.682], [0.0, 0.642, -3.682], [-9.565, 2.599, -3.682], [-9.565, 0.642, -3.682], [-3.188, 0.002, -1.841], [-3.188, 3.239, -1.841], [0.0, 0.002, -1.841], [0.0, 3.239, -1.841], [-9.565, 0.002, -1.841], [-9.565, 3.239, -1.841], [-6.377, 0.002, -1.841], [-6.377, 3.239, -1.841], [-4.783, 2.599, -0.92], [-4.783, 0.642, -0.92], [-1.594, 2.599, -0.92], [-1.594, 0.642, -0.92], [-11.16, 2.599, -0.92], [-11.16, 0.642, -0.92], [-7.971, 2.599, -0.92], [-7.971, 0.642, -0.92], [-1.594, 0.002, 0.92], [-1.594, 3.239, 0.92], [-11.16, 0.002, 0.92], [-11.16, 3.239, 0.92], [-7.971, 0.002, 0.92], [-7.971, 3.239, 0.92], [-4.783, 0.002, 0.92], [-4.783, 3.239, 0.92], [-3.188, 2.599, 1.841], [-3.188, 0.642, 1.841], [0.0, 2.599, 1.841], [0.0, 0.642, 1.841], [-9.565, 2.599, 1.841], [-9.565, 0.642, 1.841], [-6.377, 2.599, 1.841], [-6.377, 0.642, 1.841], [0.0, 0.002, 3.682], [0.0, 3.239, 3.682], [-9.565, 0.002, 3.682], [-9.565, 3.239, 3.682], [-6.377, 0.002, 3.682], [-6.377, 3.239, 3.682], [-3.188, 0.002, 3.682], [-3.188, 3.239, 3.682], [-1.598, 2.6, 4.668], [-1.598, 0.629, 4.66], [-11.157, 2.591, 4.622], [-11.164, 0.637, 4.566], [-7.963, 2.599, 4.592], [-7.976, 0.658, 4.518], [-4.78, 2.617, 4.609], [-4.783, 0.669, 4.542], [-7.97, 5.194, 6.311], [-11.162, 5.148, 6.36], [-4.821, 5.243, 6.346], [-7.958, 3.251, 6.418], [-4.754, 3.296, 6.43], [-1.619, 5.192, 6.542], [-11.141, 3.192, 6.51], [-1.576, 3.228, 6.582], [-9.555, 0.605, 7.196], [-6.432, 0.741, 7.188], [-12.709, 0.58, 7.364], [-3.272, 0.719, 7.35], [-9.484, 2.537, 7.386], [-6.349, 2.704, 7.47], [-12.721, 2.535, 7.507], [-3.228, 2.694, 7.502], [-6.631, 5.001, 8.88], [-9.523, 5.086, 8.976], [-12.117, 5.065, 9.071], [-4.042, 0.226, 9.027], [-9.188, 2.902, 9.34], [-12.53, 3.017, 9.441], [-3.48, 3.339, 9.405], [-5.335, 3.356, 10.409], [-10.695, 2.944, 10.518], [-8.378, 1.41, 10.692], [-8.047, 3.975, 10.733], [-1.734, 0.493, 10.903], [-2.984, 1.994, 10.799], [-0.265, 1.596, 10.824], [-6.796, 2.366, 10.891], [-0.626, 4.092, 10.975], [-5.6, 0.724, 10.985], [-10.736, 0.297, 11.11], [-3.174, 4.519, 11.062], [-11.986, 3.291, 11.793], [-6.789, 2.435, 12.814], [-9.429, 3.595, 12.836], [-9.356, 0.915, 12.954], [-1.78, 0.46, 12.989], [-6.87, 5.032, 12.92], [-11.994, 4.659, 13.03], [-4.315, 1.398, 12.948], [-1.808, 3.031, 12.993], [-12.032, 2.014, 12.991], [-4.376, 3.982, 12.997], [-8.092, 3.007, 13.888], [-10.355, 2.257, 13.527], [-0.51, 1.198, 15.095], [-10.66, 0.143, 15.098], [-8.196, 4.317, 15.117], [-5.612, 0.634, 15.029], [-3.103, 4.751, 15.09], [-0.523, 3.8, 15.087], [-10.687, 2.824, 15.145], [-8.129, 1.679, 15.104], [-5.519, 3.254, 15.052], [-3.103, 2.24, 15.072], [-9.706, 1.517, 15.758], [-11.667, 1.483, 15.7], [-6.512, 1.963, 15.702], [-1.502, 5.102, 15.696], [-6.55, 4.503, 15.704], [-4.023, 0.892, 15.703], [-11.691, 4.099, 15.722], [-1.49, 2.489, 15.721], [-12.011, 4.538, 17.362], [-9.473, 3.495, 17.298], [-6.953, 2.43, 17.326], [-4.369, 3.978, 17.244], [-1.849, 2.963, 17.349], [-12.006, 1.926, 17.359], [-9.431, 0.841, 17.342], [-6.954, 5.017, 17.322], [-4.377, 1.408, 17.312], [-1.808, 0.364, 17.338], [-11.628, 3.422, 18.668], [-8.537, 2.385, 18.303], [-5.932, 1.368, 18.279], [-3.457, 2.915, 18.316], [-0.835, 1.897, 18.315], [-11.666, 0.825, 18.687], [-9.13, 4.992, 18.706], [-5.894, 3.992, 18.283], [-3.396, 0.35, 18.308], [-1.471, 4.444, 18.658], [-0.508, 0.786, 19.641], [-10.684, 4.918, 19.634], [-8.124, 3.878, 19.586], [-5.602, 0.228, 19.574], [-3.063, 4.409, 19.608], [-0.468, 3.379, 19.63], [-10.674, 2.355, 19.693], [-8.145, 1.286, 19.612], [-5.601, 2.834, 19.578], [-3.048, 1.802, 19.619], [-11.97, 4.112, 21.912], [-9.511, 3.121, 21.906], [-6.904, 2.098, 21.848], [-4.334, 3.637, 21.879], [-1.793, 2.604, 21.88], [-11.966, 1.608, 21.88], [-9.471, 0.532, 21.904], [-6.904, 4.662, 21.84], [-4.353, 1.024, 21.91], [-1.789, 5.199, 21.926]]}}], "notes_on_the_results": {"notes": ["in 3 of its 4 cells the two crystals have mixed, so the interface isn't abrupt: the barrier there is that of the mixed layer found, and not of the contact's own crystal and face, and the interface energy includes the heat of that reaction, as far as this thin cell and short search let it go", "the search could add or remove atoms at the chemical potentials given, as if from a reservoir, and the interface energy includes what that gained; had the two crystals been their only source, with pure elements left over, the same cells would give 1.16 J/m², or less if those elements reacted in turn"]}, "run_times": ["structure search with the learned potential PET-MAD, 8 runs (160 to 255 atoms): 686 to 1,487 s each on 16 vCPUs (AMD EPYC, Intel Xeon).", "r²SCAN relaxation in our DFT code, 4 runs (160 to 233 atoms): 478 to 1,217 s each on 16 vCPUs (AMD EPYC).", "r²SCAN single point in our DFT code (160 atoms): 1,265 s on 16 vCPUs (AMD EPYC).", "r²SCAN single point in our DFT code, 2 runs (224 to 230 atoms): 435 to 700 s each on 16 vCPUs (AMD EPYC, Intel Xeon).", "r²SCAN single point in our DFT code (233 atoms): 158 s on 60 vCPUs (Intel Xeon)."]}